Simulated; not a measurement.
{"formula": "Cu2CdSnTe3S", "space_group": "Cm", "property": "surface energy and band edges", "of": {"face": "(1 1 0)", "terminations": ["half a plane of Te, with Cu at 0.86 Å beneath it as cut", "half a plane of Te, with Cd at 0.46 Å beneath it as cut"]}, "method": {"name": "r²SCAN+rVV10 on a slab", "program": "dft"}, "notes": ["The cut leaves half of one plane on each side, and a face that ends in a whole plane can have very different values.", "The cut breaks 5.0 Cu–Te (2.57 to 2.62 Å), 2.5 Cd–S (2.57 Å), 1.2 Cd–Te (2.81 Å) and 1.2 Sn–Te (2.77 Å) bonds per nm², for the two new faces together.", "The slab's two sides differ, so its energy and stress are their means, and any pair of numbers is in the order of the terminations.", "The slab is bare and stoichiometric. A learned potential (PET-OMat) chose its cut.", "The values leave out spin–orbit coupling.", "The remaining notes are on the crystal's structure and ground state.", "The ground state's two gaps alone don't show whether spin–orbit coupling has inverted the bands.", "r²SCAN+rVV10 puts Cu's and Ag's filled d levels too high, so such a compound's gap is typically 0.6 to 1.1 eV too narrow, and can close."], "caution": "Some of these results are doubtful; see the notes after them.", "structure": {"cell": {"a": 8.544, "b": 8.569, "c": 7.3, "beta": 125.2}, "sites": [["Cu", "4b", 0, 0.2241, 0], ["Cd", "2a", 0.4687, 0, 0.4588], ["Sn", "2a", 0.0053, 0, 0.4693], ["Te", "2a", 0.6062, 0, 0.1873], ["Te", "4b", 0.1336, 0.25, 0.763], ["S", "2a", 0.101, 0, 0.2046]], "relaxed_in": "r²SCAN+rVV10", "starting_structure": "a calculated one from the Open Quantum Materials Database", "slab": {"atoms": 64, "thickness_A": 21.7, "surface_cell": {"a": 7.3, "b": 11.31, "gamma": 102.1}}}, "values": {"mean_surface_energy_J_per_m2": null, "ionisation_energy_eV": null, "electron_affinity_eV": null}, "ground_state": {"method": "r²SCAN+rVV10", "program": "dft", "energy_above_hull_meV_per_atom": 32, "magnetic_order": "none"}, "notes_on_the_results": {"notes": ["As cut, the slab seems to have an electric field inside, from a polar cut or from charge that passes between its sides, and it wasn't relaxed. Another termination of this face needn't have one. Such a field tilts a slab's levels, and makes its energy depend on its thickness. So its figures are unreliable, and none is given as a value."], "on_the_method": {"known_error": "None applies, since it gives no value."}}, "run_times": {"this_property": ["The learned potential PET-OMat, first guess at the structure, which DFT may not use (8 atoms): 13 s on 4 vCPUs (Intel Xeon).", "The learned potential PET-OMat, screening and relaxations of candidate slabs, 4 runs (at most 128 atoms): from 40 s (1 face) to 4.4 min (13 faces) on 16 vCPUs, summing to 7.7 min.", "r²SCAN+rVV10 single point, 29 runs: from 19 s (24 atoms, 9 k-points, cell with vacuum) to 6.4 min (64 atoms, 40 k-points, cell with vacuum) on 16 vCPUs, summing to 55 min.", "r²SCAN+rVV10 single point, 5 runs: from 19 s (8 atoms, 128 k-points) to 80 s (8 atoms, 150 k-points) on 4 vCPUs, summing to 4.2 min.", "r²SCAN+rVV10 single point (40 atoms, 16 k-points, cell with vacuum): 5 s on one H100 GPU.", "r²SCAN+rVV10 relaxation in a fixed cell, 11 runs (cell with vacuum): from 48 s (24 atoms, 12 k-points, 6 steps) to 3.4 min (64 atoms, 8 k-points, 7 steps) on 16 vCPUs (AMD EPYC), summing to 21 min.", "HSE06 single point with band energies, 2 runs (8 atoms, 75 k-points): 33 s (bands at 3 k-points) and 54 s (bands at 5 k-points) on 16 vCPUs.", "HSE06 single point, 4 runs: from 97 s (8 atoms, 75 k-points) to 20 min (24 atoms, 9 k-points, cell with vacuum) on 16 vCPUs, summing to 44 min.", "HSE06 single point, 2 runs (48 atoms, 6 k-points, cell with vacuum): 42 to 50 min each on 32 vCPUs (AMD EPYC).", "r²SCAN+rVV10 single point with band energies, 2 runs (8 atoms, bands at 1 k-point): 21 s (100 k-points) and 24 s (75 k-points) on 4 vCPUs (Intel Xeon).", "r²SCAN+rVV10 single point with band energies, 4 runs (cell with vacuum): from 81 s (32 atoms, 20 k-points, bands at 20 k-points) to 4.2 min (64 atoms, 12 k-points, bands at 17 k-points) on 16 vCPUs (AMD EPYC), summing to 11 min.", "Together these used 86 vCPU-hours and 5 s of an H100.", "These runs were for 7 cuts of its faces together."]}}